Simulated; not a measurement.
{"formula": "Mg2Cd3TeS4", "space_group": "I-4m2", "property": "effective masses", "method": {"name": "r²SCAN+rVV10 without spin–orbit coupling or phonons, as the bare bands' conductivity masses, averaged over each edge's carriers at 300 K", "program": "The DFT code and BoltzTraP2 26.3.1", "known_error": "In our tests against HSE06 with spin–orbit coupling, r²SCAN's mean masses were 8% off for the electrons of 12 semiconductors and 13% off for the holes of nine, which were mostly too light."}, "notes": ["A carrier's mass is the harmonic mean over directions.", "The distance to the next band is the least at one k-point, among the states within 0.1 eV of the edge.", "Spin–orbit coupling on its heavy atoms can change the masses markedly.", "Values are capped at 50 mₑ. A heavier mass is only rough, and the interpolation's noise can make it far too light.", "Coordinates of k are in the reciprocal axes of the conventional cell.", "The remaining notes are on the crystal's structure and ground state.", "The gap in r²SCAN+rVV10 is typically 20 to 30% too narrow, by our tests."], "caution": "Some of these results are doubtful; see the notes after them.", "values": {"electron_mass_mₑ": 0.2, "electron_masses_by_direction_mₑ": {"in the ab plane": 0.2, "along c": 0.2}, "electron_density_of_states_mass_mₑ": 0.19, "effective_density_of_conduction_states_at_300_K_per_cm3": 2.1e+18, "conduction_bottom_at": "Γ", "distance_to_the_next_conduction_band_eV": 1.55, "hole_mass_mₑ": 0.58, "hole_masses_by_direction_mₑ": {"in the ab plane": 0.39, "along c": "over 50"}, "hole_density_of_states_mass_mₑ": 3.6, "effective_density_of_valence_states_at_300_K_per_cm3": 1.7e+20, "valence_top_at": "zone-boundary point k = (0.5, 0, 0.5)", "distance_to_the_next_valence_band_eV": 0.73}, "structure": {"cell": {"a": 4.211, "c": 28.911}, "sites": [["Mg", "4e", 0, 0, 0.4066], ["Cd", "2a", 0, 0, 0], ["Cd", "4e", 0, 0, 0.1875], ["Te", "2c", 0, 0.5, 0.25], ["S", "4f", 0, 0.5, 0.0495], ["S", "4f", 0, 0.5, 0.6375]], "relaxed_in": "r²SCAN+rVV10", "starting_structure": "a calculated one, made by putting other elements into a structure from the Materials Project or the Crystallography Open Database and relaxing it with the learned potential PET-OMat"}, "ground_state": {"method": "r²SCAN+rVV10", "program": "dft", "energy_above_hull_meV_per_atom": 51, "magnetic_order": "none"}, "notes_on_the_results": {"notes": ["Holes, whose edge lies at the zone-boundary point k = (0.5, 0, 0.5): 0.39 mₑ in the ab plane and over 4700 along c, with a harmonic mean of 0.58. Their density-of-states mass, with all bands and valleys, is 3.58 mₑ. At the edge's own wavevector, the next band lies 1.37 eV lower. Among the states within 0.1 eV of the edge, that vertical distance falls to about 0.73 eV.", "With spin–orbit coupling the valence top is at Γ, so the holes' masses may differ from these."]}, "run_times": {"this_property": ["r²SCAN+rVV10 single point with band energies, 2 runs (10 atoms, 49 k-points): 15 s (bands at 1 k-point) and 42 s (bands at 30 k-points) on 4 vCPUs.", "r²SCAN+rVV10 single point with band energies, 5 runs (10 atoms, 49 k-points): from 18 s (bands at 112 k-points) to 33 s (bands at 320 k-points) on 16 vCPUs (AMD EPYC), summing to 2.3 min.", "BoltzTraP2, band interpolation and Boltzmann transport (10 atoms, 3 bands, 604 irreducible k-points): 14 s on 4 vCPUs (AMD EPYC).", "Together these used 41 vCPU-minutes."]}}